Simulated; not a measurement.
{"material": "P4₂/mnm TaO₂(100) on Pm-3n V₃Sn(110)", "family": "joints between two conductors", "design": {"substrate": "V3Sn", "film": "TaO2", "fit": 1}, "method": "One abrupt interface between two stoichiometric slabs in vacuum, at 0 K, with the film strained to the substrate. Indices are on the axes of each space group's standard setting. Each crystal was relaxed beforehand in r²SCAN+rVV10 in VASP. The learned potential PET-MAD ranked its faces and endings, and with D3 chose the arrangement, and but for magnetic metals and some other magnets set the film's thinning and inner displacements and each slab's far face, which DFT holds as they are. r²SCAN+rVV10 in our DFT code (PAW, 480 eV, dipole correction) relaxed up to 6 Å on each side of the interface, and the same atoms of each slab alone, for up to three pairs of endings. The values are those of the pair with the highest work of separation less the cost of its two cuts, which is the potential's less what the bare slabs gain in DFT.", "check_against_measurements": {"summary": "The works were compared with published values for 30 pairs. The 6 pairs of solid elements, whose values rest on estimated surface energies, were 0.27 J/m² off (root mean square), but the 24 of a metal on a carbide, nitride or boride, mostly measured as liquid drops and then raised by 28% (the median by which the solid metals' calculated surface energies exceed their liquids' measured surface tensions), were 1.3 J/m² too high on average, and their differences hardly beat predicting none (1.15 against 1.26 J/m²). The work functions of 41 faces, nearly all of elements, were 0.31 eV off, and 0.11 eV too low on average. Works between other compounds, and the distance, are unchecked. About a fifth of the library was added after this comparison: most of its magnets, ordered alloys and semimetals, every crystal of over 24 atoms, and those with Pr, Nd or a noble gas.", "properties": {"work of separation": {"bar": "missed, with an error in a change of 1.18 J/m², against a bar of 0.45 and 1.44 for predicting no change", "least_change_taken_as_resolved": "1.45 J/m²"}, "contact potential": {"bar": "missed, with an error in a change of 0.41 eV, against a bar of 0.30 and 0.82 for predicting no change", "least_change_taken_as_resolved": "0.45 eV"}}}, "warnings": ["Nothing tests how far the two crystals would react in time, or whether this interface could be grown. Other faces, endings or oxygen contents can give very different values."], "caution": "Some of these results are doubtful; see the notes after them.", "substrate": {"formula": "V3Sn", "space_group": "Pm-3n", "lattice_lengths_A": [4.928, 4.928, 4.928], "face": "(110)", "cells_in_the_ending": 1, "outer_planes_before_relaxing": "V₂, V₂ at 0.9 Å, V₂ at 1.7 Å, Sn₂ at 2.6 Å", "on_the_relaxed_bare_face": "each element's outermost atom lies at a depth of 0.0 Å for V and 2.6 Å for Sn", "bare_work_function_eV": 3.82}, "film": {"formula": "TaO2", "space_group": "P4_2/mnm", "lattice_lengths_A": [4.948, 4.948, 2.853], "face": "(100)", "cells_in_the_ending": 1, "outer_planes_before_relaxing": "O, Ta at 1.1 Å, O at 2.1 Å, O at 2.5 Å", "on_the_relaxed_bare_face": "each element's outermost atom lies at a depth of 0.0 Å for O and 1.4 Å for Ta", "note": "The lattice lengths are the unstrained crystal's, and the bare levels the strained film's.", "bare_work_function_eV": 4.66}, "fit": "5 cells of TaO₂(100) on 2 of V₃Sn(110), with [010] along [001], in 68.7 Å² and 139 atoms; the film is strained by −0.4% and −2.3% in the plane and +1.6% along its normal", "values": {"work_of_separation_J_per_m2": 3.12, "shortest_distance_across_A": 1.78, "contact_potential_eV": 0.83}, "standard_errors": {}, "definitions": {"work_of_separation_J_per_m2": "The energy to part the interface into two relaxed slabs, with the film still strained.", "shortest_distance_across_A": "The shortest distance between an atom of the substrate and one of the film.", "contact_potential_eV": "The film's work function less the substrate's, on the bare faces that join."}, "search": ["the learned potential PET-MAD, with D3's dispersion, relaxed 30 placings of 3 pairs of endings, and has a work of separation of 3.13 J/m² for this one", "V₃Sn ends, before relaxing and in one cell of its face, in V₂, V₂ at 0.9 Å, V₂ at 1.7 Å, Sn₂ at 2.6 Å", "TaO₂ ends, before relaxing and in one cell of its face, in O, Ta at 1.1 Å, O at 2.1 Å, O at 2.5 Å"], "other_endings": ["in the same DFT with V₃Sn ending in Sn, V₂ at 0.9 Å, V₂ at 1.7 Å, V₂ at 2.6 Å (the cut goes through a plane of Sn₂, and leaves it partly filled, with Sn), which ranks 1.17 J/m² behind: contact potential −0.01 eV and work of separation 1.95 J/m², with a bare work function of 4.67 eV for V₃Sn and O–V nearest across (its joined cell's furthest atom, of V, moved 2.17 Å; less sure, for a rearranged joined cell and a rearranged bare slab)"], "bonding": "shortest distance across 1.78 Å (O–V, the film's atom first); contacts within 1.17 times their covalent radii and 0.7 Å of both atoms' shortest: O–V 16.0 per nm² at 1.78–2.21 Å, Ta–V 8.7 per nm² at 2.44–3.03 Å", "structure": {"cell_A": [[4.928, 0.0, 0.0], [0.0, 13.937, 0.0], [0.0, 0.0, 40.32]], "symbols": "Sn Sn V V V V V V Sn Sn V V V V V V Sn Sn V V V V V V Sn Sn V V V V V V Sn Sn V V V V V V Sn Sn V V V V V V Sn Sn V V V V V V Sn Sn V V V V V V O Ta O O Ta O O Ta O O Ta O O Ta O O Ta O O Ta O O Ta O O Ta O O Ta O O Ta O O Ta O O Ta O O Ta O O Ta O O Ta O O Ta O O Ta O O Ta O O Ta O O Ta O O Ta O O Ta O O Ta O O Ta O", "substrate_atoms": 64, "positions_from_the_learned_potential_A": [[0.0, 0.01, 7.22], [2.47, 3.47, 7.22], [2.47, 6.14, 8.17], [0.0, 4.31, 8.17], [1.23, 1.74, 9.06], [3.7, 1.74, 9.06], [2.46, 4.41, 9.81], [4.92, 6.04, 9.81], [4.93, 3.49, 10.76], [2.46, 13.94, 10.76], [2.46, 2.61, 11.59], [4.92, 0.87, 11.59], [1.23, 5.23, 12.47], [3.7, 5.23, 12.47], [2.46, 0.87, 13.34], [0.0, 2.61, 13.34], [0.0, 0.0, 14.21], [2.46, 3.48, 14.21], [2.47, 6.16, 15.17], [0.01, 4.42, 14.97], [1.26, 1.68, 15.89], [3.67, 1.69, 15.86], [2.43, 4.5, 16.8], [0.13, 6.2, 16.87], [4.89, 3.52, 17.42], [2.5, 13.89, 17.65], [2.46, 2.6, 18.51], [0.05, 0.87, 18.3], [1.28, 5.04, 19.27], [3.64, 4.97, 19.41], [2.8, 1.07, 20.2], [0.19, 2.48, 19.8], [0.0, 6.98, 7.22], [2.47, 10.44, 7.22], [2.47, 13.11, 8.17], [0.0, 11.28, 8.17], [1.23, 8.71, 9.06], [3.7, 8.71, 9.06], [2.46, 11.38, 9.81], [4.92, 13.01, 9.81], [4.93, 10.45, 10.76], [2.46, 6.97, 10.76], [2.46, 9.58, 11.59], [4.92, 7.84, 11.59], [1.23, 12.2, 12.47], [3.7, 12.2, 12.47], [2.46, 7.84, 13.34], [0.0, 9.58, 13.34], [0.0, 6.97, 14.21], [2.46, 10.45, 14.21], [2.46, 13.03, 15.08], [0.0, 11.32, 15.02], [1.26, 8.68, 15.93], [3.69, 8.7, 15.81], [2.37, 11.25, 16.87], [0.02, 13.06, 16.78], [4.83, 10.44, 17.57], [2.65, 7.22, 17.89], [1.72, 9.66, 19.41], [0.27, 7.37, 19.38], [0.98, 12.31, 19.33], [3.41, 12.09, 19.5], [2.8, 7.16, 20.63], [4.02, 9.74, 19.97], [1.33, 1.58, 33.1], [0.91, 0.19, 31.82], [4.53, 1.58, 31.12], [2.22, 0.18, 30.44], [3.41, 1.58, 29.41], [4.59, 0.18, 28.44], [2.09, 1.58, 27.97], [0.97, 0.19, 26.91], [4.74, 1.59, 25.95], [2.3, 0.2, 25.48], [3.43, 1.5, 24.42], [4.6, 0.2, 23.47], [2.06, 1.52, 23.01], [0.88, 0.19, 21.74], [4.3, 1.58, 21.33], [1.33, 4.37, 33.1], [0.91, 2.98, 31.82], [4.53, 4.37, 31.12], [2.22, 2.97, 30.44], [3.41, 4.36, 29.41], [4.59, 2.97, 28.44], [2.09, 4.37, 27.97], [0.97, 2.97, 26.91], [4.72, 4.36, 25.96], [2.33, 2.98, 25.44], [3.44, 4.44, 24.42], [4.55, 2.97, 23.53], [2.18, 4.36, 22.88], [0.97, 2.93, 22.08], [4.84, 4.27, 20.8], [1.33, 7.16, 33.1], [0.91, 5.76, 31.82], [4.53, 7.16, 31.12], [2.22, 5.76, 30.44], [3.41, 7.15, 29.41], [4.59, 5.75, 28.44], [2.09, 7.16, 27.97], [0.97, 5.76, 26.91], [4.71, 7.14, 25.98], [2.24, 5.77, 25.41], [3.46, 7.08, 24.43], [4.64, 5.74, 23.46], [2.27, 7.17, 22.73], [1.04, 5.74, 21.8], [4.57, 7.18, 21.27], [1.33, 9.94, 33.1], [0.91, 8.55, 31.82], [4.53, 9.94, 31.12], [2.22, 8.54, 30.44], [3.41, 9.94, 29.41], [4.59, 8.54, 28.44], [2.09, 9.94, 27.97], [0.97, 8.55, 26.91], [4.73, 9.94, 25.97], [2.36, 8.55, 25.4], [3.48, 10.02, 24.37], [4.62, 8.52, 23.66], [2.06, 9.96, 23.02], [0.99, 8.6, 21.91], [4.4, 9.99, 21.68], [1.33, 12.73, 33.1], [0.91, 11.34, 31.82], [4.53, 12.73, 31.12], [2.22, 11.33, 30.44], [3.41, 12.73, 29.41], [4.59, 11.33, 28.44], [2.09, 12.73, 27.97], [0.97, 11.34, 26.91], [4.73, 12.74, 25.96], [2.34, 11.32, 25.47], [3.4, 12.76, 24.37], [4.66, 11.41, 23.57], [2.1, 12.76, 22.86], [1.03, 11.31, 21.82], [4.62, 12.66, 20.93]], "relaxed_positions_A": [[0.0, 0.01, 7.22], [2.47, 3.47, 7.22], [2.47, 6.14, 8.17], [0.0, 4.31, 8.17], [1.23, 1.74, 9.06], [3.7, 1.74, 9.06], [2.46, 4.41, 9.81], [4.92, 6.04, 9.81], [4.93, 3.49, 10.76], [2.46, 13.94, 10.76], [2.46, 2.61, 11.59], [4.92, 0.87, 11.59], [1.23, 5.23, 12.47], [3.7, 5.23, 12.47], [2.46, 0.87, 13.34], [0.0, 2.61, 13.34], [0.0, 0.0, 14.21], [2.46, 3.48, 14.21], [2.47, 6.16, 15.17], [0.0, 4.4, 14.99], [1.31, 1.66, 15.86], [3.71, 1.73, 15.87], [2.59, 4.42, 16.82], [0.13, 6.15, 16.88], [5.05, 3.48, 17.45], [2.54, 13.87, 17.62], [2.58, 2.55, 18.47], [0.07, 0.85, 18.34], [1.39, 5.02, 19.3], [3.76, 4.96, 19.36], [2.95, 1.0, 20.15], [0.39, 2.45, 19.86], [0.0, 6.98, 7.22], [2.47, 10.44, 7.22], [2.47, 13.11, 8.17], [0.0, 11.28, 8.17], [1.23, 8.71, 9.06], [3.7, 8.71, 9.06], [2.46, 11.38, 9.81], [4.92, 13.01, 9.81], [4.93, 10.45, 10.76], [2.46, 6.97, 10.76], [2.46, 9.58, 11.59], [4.92, 7.84, 11.59], [1.23, 12.2, 12.47], [3.7, 12.2, 12.47], [2.46, 7.84, 13.34], [0.0, 9.58, 13.34], [0.0, 6.97, 14.21], [2.46, 10.45, 14.21], [2.45, 13.03, 15.05], [-0.01, 11.32, 15.03], [1.25, 8.7, 16.02], [3.67, 8.69, 15.87], [2.36, 11.24, 16.89], [0.07, 13.1, 16.8], [4.83, 10.51, 17.6], [2.62, 7.09, 17.88], [1.8, 9.65, 19.4], [0.25, 7.43, 19.37], [1.03, 12.36, 19.39], [3.47, 12.16, 19.53], [2.81, 7.17, 20.61], [4.15, 9.77, 20.0], [1.38, 1.56, 33.15], [0.97, 0.17, 31.87], [4.59, 1.56, 31.17], [2.27, 0.17, 30.49], [3.46, 1.56, 29.46], [4.65, 0.16, 28.49], [2.14, 1.56, 28.02], [1.02, 0.17, 26.96], [4.82, 1.57, 25.97], [2.37, 0.16, 25.56], [3.48, 1.46, 24.5], [4.62, 0.15, 23.47], [2.06, 1.5, 23.11], [0.98, 0.17, 21.8], [4.37, 1.56, 21.34], [1.38, 4.35, 33.15], [0.97, 2.96, 31.87], [4.59, 4.35, 31.17], [2.27, 2.95, 30.49], [3.46, 4.35, 29.46], [4.65, 2.95, 28.49], [2.14, 4.35, 28.02], [1.02, 2.96, 26.96], [4.79, 4.34, 25.96], [2.37, 2.97, 25.48], [3.46, 4.46, 24.46], [4.47, 2.96, 23.52], [2.13, 4.35, 22.93], [0.98, 2.87, 22.2], [4.97, 4.27, 20.83], [1.38, 7.14, 33.15], [0.97, 5.75, 31.87], [4.59, 7.14, 31.17], [2.27, 5.74, 30.49], [3.46, 7.13, 29.46], [4.65, 5.74, 28.49], [2.14, 7.14, 28.02], [1.02, 5.74, 26.96], [4.79, 7.12, 26.0], [2.3, 5.78, 25.47], [3.49, 7.11, 24.44], [4.66, 5.73, 23.47], [2.34, 7.13, 22.77], [1.04, 5.81, 21.81], [4.57, 7.21, 21.25], [1.38, 9.93, 33.15], [0.97, 8.53, 31.87], [4.59, 9.93, 31.17], [2.27, 8.53, 30.49], [3.46, 9.92, 29.46], [4.65, 8.53, 28.49], [2.14, 9.93, 28.02], [1.02, 8.53, 26.96], [4.8, 9.92, 26.03], [2.39, 8.53, 25.49], [3.54, 9.93, 24.41], [4.72, 8.5, 23.65], [2.12, 9.95, 23.08], [1.07, 8.6, 21.9], [4.48, 10.01, 21.73], [1.38, 12.71, 33.15], [0.97, 11.32, 31.87], [4.59, 12.71, 31.17], [2.27, 11.32, 30.49], [3.46, 12.71, 29.46], [4.65, 11.31, 28.49], [2.14, 12.71, 28.02], [1.02, 11.32, 26.96], [4.81, 12.73, 26.0], [2.42, 11.29, 25.53], [3.44, 12.74, 24.41], [4.69, 11.37, 23.65], [2.12, 12.74, 22.96], [1.12, 11.28, 21.86], [4.69, 12.62, 21.04]], "largest_force_eV_per_A": 0.071}, "notes_on_the_results": {"warnings": ["Alone, the slab of TaO₂ has rearranged, moving an atom of O by 1.4 Å. Its bare levels are that slab's, and the work is measured against it."]}, "run_times": ["structure search with the learned potential PET-MAD and D3 (139 atoms): 399 s on 16 vCPUs (AMD EPYC).", "r²SCAN+rVV10 relaxation of a slab in our DFT code, 5 runs (64 to 139 atoms): 341 to 1,596 s each on 16 vCPUs (Intel Xeon).", "r²SCAN+rVV10 single point of a slab in our DFT code, 5 runs (64 to 139 atoms): 64 to 559 s each on 16 vCPUs (AMD EPYC, Intel Xeon)."]}